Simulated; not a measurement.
{"formula": "Zr6GaBi", "space_group": "Pm-3", "property": "magnetic ground state among collinear orders", "method": {"name": "r²SCAN", "program": "dft", "known_error": "On metals with no moment on V to Ni or in an f shell in our tests, it told rightly whether a magnet has a net moment or is an antiferromagnet in 4 of 7, gave moments to 7 of 18 that have no magnetic order, and made weak magnets' moments several times too large. Its competing phases and elements may have used any of our builds. Put on one zero, their energies agreed within 0.13 meV per atom in nine of ten, but about one magnetic run in fifty ended in another state."}, "notes": ["The moments are spins alone, and a site's is that within a sphere whose radius is about 0.4 of its atom's shortest bond.", "The values with spin–orbit coupling rest on a further run, with no atom moved and the spins started along c. All the others leave it out.", "The polarisation is averaged over about 0.1 eV."], "caution": "Some of these results are doubtful; see the notes after them.", "values": {"magnetic_order": "ferromagnetic", "kind_of_order_is_decided_in_this_method": true, "net_moment_μB_per_formula_unit": 1.84, "magnetisation_T": 0.12, "site_moments_μB": {"Zr": 0.15}, "spin_polarisation_at_fermi_level_percent": 8, "with_spin_orbit": {"net_spin_moment_μB_per_formula_unit": 1.39}, "without_it_on_the_same_k_points": {"net_spin_moment_μB_per_formula_unit": 1.41}, "list_of_orders": [{"order": "parallel spins", "energy_meV_per_magnetic_atom": 0}, {"order": "no moments", "energy_meV_per_magnetic_atom": 4.7}]}, "structure": {"cell": {"a": 5.602}, "sites": [["Zr", "6f", 0.2433, 0, 0.5], ["Ga", "1a", 0, 0, 0], ["Bi", "1b", 0.5, 0.5, 0.5]], "relaxed_in": "r²SCAN", "starting_structure": "a calculated one from the Alexandria database"}, "ground_state": {"method": "r²SCAN", "program": "dft", "energy_above_hull_meV_per_atom": 114}, "notes_on_the_results": {"notes": ["By their coarse meshes of k-points, the list's energies can be several meV off.", "DFT often gives a metal weak moments that the real one lacks, so this one's may not be real.", "This is the lowest state found from seven collinear starts. The list's distances and energies, per Zr, are from rougher runs with fewer k-points, on the structure relaxed from parallel spins. With the full k-points, and relaxed only where that promised a gain, the best other state lies 7.2 meV per Zr higher."]}}